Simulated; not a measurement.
{"formula": "ThOs4P12", "space_group": "Im-3", "property": "electric field gradients and quadrupole couplings", "method": {"name": "r²SCAN", "program": "dft", "known_error": "These runs use's own PAW data, which differ from the ground state's."}, "notes": ["The gradients are for atoms at rest. Vzz is the tensor's principal value of largest size. A coupling is the size of eQVzz/h, for the isotope's tabulated quadrupole moment Q (Stone, IAEA, INDC(NDS)-0833, 2021).", "Spin–orbit coupling is left out, which can move the gradients at and beside Th and Os. In our tests it moved some heavy elements' by next to nothing, and Bi's in Bi₂Se₃ by over half.", "We haven't compared a gradient at Os with measurement, so the known error doesn't cover it."], "caution": "The crystal's structure or ground state is in some doubt; see the notes after the results.", "structure": {"cell": {"a": 8.102}, "sites": [["Th", "2a", 0, 0, 0], ["Os", "8c", 0.25, 0.25, 0.25], ["P", "24g", 0, 0.1436, 0.3551]], "relaxed_in": "r²SCAN", "starting_structure": "a calculated one from the Alexandria database"}, "values": {"sites": {"Th": {"Vzz_1e21_V_per_m2": 0.0}, "Os": {"Vzz_1e21_V_per_m2": 9.43, "asymmetry": 0.0, "Vzz_axis": "along ⟨111⟩", "isotope": "189Os", "quadrupole_coupling_size_MHz": 196, "highest_NQR_line_MHz": 98.1}, "P": {"Vzz_1e21_V_per_m2": -6.62, "asymmetry": 0.41}}}, "ground_state": {"method": "r²SCAN", "program": "dft", "energy_above_hull_meV_per_atom": 0, "magnetic_order": "none"}, "notes_on_the_results": {"notes": ["Among the atoms of Os, Vzz lies along 4 different directions.", "By Löwdin's projections in the DFT code, Os's d orbitals hold 7.18 electrons, and dxy + dx²−y² − (dxz + dyz)/2 − dz² is +0.03, with z along the axis of Vzz. These counts move charge from anions to cations, so they compare only between sites with like neighbours, and to about 0.03 electron. A positive imbalance makes Vzz more positive, but uneven p orbitals, which aren't counted, often outweigh it.", "The remaining notes are on the crystal's structure and ground state.", "In r²SCAN, a gap as narrow as this crystal's is often half the real one, or less."]}, "run_times": {"this_property": ["r²SCAN single point with electric field gradients (17 atoms, 6×6×6 k-mesh): 19 s on 4 vCPUs (Intel Xeon).", "r²SCAN single point (17 atoms, 6×6×6 k-mesh): 20 s on 4 vCPUs (Intel Xeon).", "Together these used 2.6 vCPU-minutes."]}}